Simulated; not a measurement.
{"formula": "ZrCoSn", "space_group": "P-62m", "property": "Raman spectrum", "method": {"name": "harmonic modes at Γ, from force constants by displacements in r²SCAN", "program": "The DFT code, with our own scripts for the modes and their symmetries", "known_error": "In our tests on 8 metals, half of 23 measured Raman lines were met within 2.1%, but three were 13 to 15% off."}, "notes": ["The lines' areas aren't calculated.", "Scattering by magnons is left out.", "The k-points can move a metal's low modes far: in our tests a denser mesh raised one by half in one metal, and made a large imaginary one real in another.", "The values leave out spin–orbit coupling.", "The remaining notes are on the crystal's structure and ground state.", "r²SCAN puts the magnetic metals Cr, Fe and Co too low in energy beside many of their compounds, so one that has been made can seem unstable, most of all where that element is among its competing phases.", "r²SCAN can give a metal moments that are too large, or that the real one lacks, and can choose the wrong order."], "caution": "Some of these results are doubtful; see the notes after them.", "structure": {"cell": {"a": 7.137, "c": 3.598}, "sites": [["Zr", "3f", 0.3945, 0, 0], ["Co", "1a", 0, 0, 0], ["Co", "2d", "1/3", "2/3", 0.5], ["Sn", "3g", 0.736, 0, 0.5]], "relaxed_in": "r²SCAN", "starting_structure": "a measured one from the Crystallography Open Database"}, "values": {"lines_allowed_by_symmetry": 10, "strongest_line_cm-1": null, "strongest_line_percent_of_area": null, "strongest_line_efficiency_1e-9_per_cm_per_sr": null, "total_efficiency_1e-9_per_cm_per_sr": null, "lines": [{"frequency_cm-1": 122, "symmetry": "A1′", "kinetic_energy_and_motion": "Zr 55%, Sn 45%"}, {"frequency_cm-1": 132, "symmetry": "E′", "kinetic_energy_and_motion": "Sn 68%, Co 24%"}, {"frequency_cm-1": 140, "symmetry": "E″", "kinetic_energy_and_motion": "Sn 76%, Zr 24%"}, {"frequency_cm-1": 152, "symmetry": "E″", "kinetic_energy_and_motion": "Zr 76%, Sn 24%"}, {"frequency_cm-1": 154, "symmetry": "E′", "kinetic_energy_and_motion": "Zr 83%"}, {"frequency_cm-1": 195, "symmetry": "E′", "kinetic_energy_and_motion": "Zr 64%, Co 26%"}, {"frequency_cm-1": 200, "symmetry": "E′", "kinetic_energy_and_motion": "Co 90%"}, {"frequency_cm-1": 209, "symmetry": "A1′", "kinetic_energy_and_motion": "Sn 55%, Zr 45%"}, {"frequency_cm-1": 221, "symmetry": "E′", "kinetic_energy_and_motion": "Co 64%, Sn 28%"}, {"frequency_cm-1": 231, "symmetry": "E′", "kinetic_energy_and_motion": "Co 72%, Sn 26%"}], "optical_modes_by_where_symmetry_allows_them": {"Raman": "2A1′ + 2E″", "infrared": "3A2″", "Raman and infrared": "6E′", "neither Raman nor infrared": "A1″ + 2A2′"}}, "ground_state": {"method": "r²SCAN", "program": "dft", "energy_above_hull_meV_per_atom": 20, "magnetic_order": "antiferromagnetic"}, "notes_on_the_results": {"notes": ["In r²SCAN the crystal has no gap, so any laser would be in resonance.", "A separate calculation of its harmonic spectrum, by frozen waves, found no imaginary mode at its own wavevectors."]}, "run_times": {"this_property": ["r²SCAN finite-difference Γ-point phonons with their ground state (9 atoms, 686 k-points, spin-polarised): 23 min on 16 vCPUs (Intel Xeon)."]}}